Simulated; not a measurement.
{"formula": "CuBSeS", "space_group": "Cc", "property": "point defect", "of": {"defect": "Mg on Cu's site"}, "method": {"name": "r²SCAN supercell at one k-point, searched from several starting structures in PBEsol, corrected for its size, and set against HSE06's band edges", "program": "VASP 6.6.1, with our DFT code for the band edges and the permittivity, and pydefect 0.10.1 for the correction"}, "notes": ["Charges from +1 to −1 were calculated, in a supercell of 64 atoms whose images lie 10.3 Å apart. There, at one mean-value k-point, away from Γ, VASP relaxed eleven defect structures with PBEsol, and then, with r²SCAN, the best at each charge that the defect held. A relaxation stops, often at its first step in the second functional, once it is predicted to gain under 4 meV more in the first or 8 meV in the second, and that gain is counted. One that runs out of steps may have up to 50 meV left. The size correction (after Kumagai and Oba) uses a static permittivity of 9.3 to 9.8 by axis.", "This Mg has its usual valence at a charge of +1, so at −1 the last electrons may be trapped on the host's atoms beside it, or lie in its own 3s shell. Only the nearest neighbours are listed, so longer bonds may be left out.", "The remaining notes are on the crystal's structure and ground state.", "r²SCAN puts Cu's and Ag's filled d levels too high, so such a compound's gap is typically 0.6 to 1.1 eV too narrow, and can close."], "caution": "Some of these results are doubtful; see the notes after them.", "values": {"host_band_gap_eV": 2.37, "stable_charges": [1, -1], "transition_levels": [{"charges": "+1/-1", "above_valence_band_eV": 1.94, "below_conduction_band_eV": 0.44}], "formation_energy_with_fermi_level_at_valence_band_top_eV": {"+1": 0.63, "-1": 4.51}, "formation_energy_with_fermi_level_in_mid_gap_eV": 1.82, "growth_for_these_energies": {"favours_the_defect": "most", "chemical_potentials_from_elements_at_0_K_eV": {"Mg": -2.7, "Cu": -0.17}, "in_equilibrium_with": ["the phases into which the crystal would decompose, in its place", "solid BS from our own calculations", "solid CuBS₂ from the Materials Project", "solid Cu₃BSe₄ from Alexandria", "solid MgSe from the Materials Project"]}}, "structure": {"cell": {"a": 7.272, "b": 7.272, "c": 5.846, "beta": 127.08}, "sites": [["Cu", "4a", 0, 0.137, 0], ["B", "4a", 0.0228, 0.385, 0.5011], ["Se", "4a", 0.165, 0.1479, 0.7502], ["S", "4a", 0.1161, 0.4019, 0.2516]], "relaxed_in": "r²SCAN", "starting_structure": "a calculated one from the Open Quantum Materials Database"}, "ground_state": {"method": "r²SCAN", "program": "our DFT code", "energy_above_hull_meV_per_atom": 35, "magnetic_order": "none"}, "notes_on_the_results": {"notes": ["Aligned by the mean electrostatic potential, HSE06's valence-band top lies 0.62 eV below r²SCAN's, and its conduction-band bottom 0.09 eV above r²SCAN's, whose gap is 1.66 eV with the supercell's settings. Unless it is said below, a deep level stays put while those edges move, so its depth changes by that edge's shift.", "The level (+1/−1) takes more than one electron at once (negative U), and there the charge 0 lies 0.37 eV higher by a hydrogen-like estimate.", "At a charge of +1, it has 2 S at 2.38 Å and 2 Se at 2.49 Å, where Cu had 2 S at 2.26 Å and 2 Se at 2.39 Å. At a charge of −1, it has 2 S at 2.40 to 2.45 Å, 1 B at 2.44 Å, 2 Se at 2.52 to 2.59 Å and 1 Cu at 2.55 Å, where Cu had 2 S at 2.26 Å and 2 Se at 2.39 Å, and one B atom has moved 1.1 Å towards the defect's site.", "These energies put the crystal 35 meV per atom above its competing phases of other formulas, so it is taken as level with them, which narrows the chemical potentials' range or fixes them.", "At a charge of −1 the extra electrons spread widely from each of the search's usual starting structures that settled in PBEsol, whose conduction band lies too low. So four distorted starting structures were relaxed again at a k-point where that band lies 0.45 eV higher. The lowest structure that kept those electrons localised was relaxed in r²SCAN at the usual k-point, and kept them there too."], "on_the_method": {"known_error": "Twenty donors' levels were 0.15 eV from measured ones on average, but the seven deeper than 0.1 eV were 0.4 off and the worst 1.4; formation energies were 0.5 eV off for Schottky and Frenkel pairs, nearly all in halides, and a like calculation of neutral oxygen vacancies was 0.8 eV off."}}, "run_times": {"this_property": ["Our DFT code, r²SCAN single point (8 atoms, 75 k-points): 12 s on 4 vCPUs (AMD EPYC).", "Our DFT code, HSE06 single point with band energies (8 atoms, 75 k-points, bands at 2 k-points): 49 s on 16 vCPUs (AMD EPYC).", "Our DFT code, r²SCAN single point with band energies (8 atoms, 150 k-points, bands at 4 k-points): 15 s on 4 vCPUs (AMD EPYC).", "Our DFT code, r²SCAN DFPT Γ-point phonons, permittivity and Born charges with their ground state (8 atoms, 120 k-points, further k-points of its own for the field's response): 44 s on 16 vCPUs (AMD EPYC).", "pydefect, finite-size charge corrections, 11 runs: 2 to 3 s each on 4 vCPUs, summing to 23 s.", "Its runs, timed or not, include those on the perfect crystal, and any on an element, but not those behind its hull of competing phases."]}}